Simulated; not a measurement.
{"property": "capture of carriers at a defect's level", "host": "α-quartz SiO₂", "formula": "SiO2", "space_group": "P3_221", "defect": "Mg on a site of Si next to an interstitial Na", "symbol": "Mg_Si–Na_i", "level": "(+1/0)", "method": "Every value is calculated by DFT, and not measured, in our plane-wave PAW DFT code. Each is under its method's name: the screened hybrid HSE06; DD-r²SCAN, which is r²SCAN with a share of 1/ε∞ = 0.417 of unscreened exact exchange; the middle-range hybrid HISS; or plain r²SCAN, whose gap is too narrow. The cell has 144 sites, on r²SCAN's lattice, with one mean-value k-point and smooth cutoffs centred on 510 eV (HSE06 and HISS) and 540 eV (DD-r²SCAN and r²SCAN). Each charge's start came from a search of many sites, shapes and spins in r²SCAN and HSE06, on an earlier build. HSE06 relaxed those starts. To find two states that a downhill path joins, one charge's structure is then given the other charge and relaxed. Each method relaxed both states at those spins, and followed each along the line through the minima, with closed shells kept unpolarised. Lower electronic states were searched for at both minima's structures, and not at the other points. The points take a looser SCF tolerance than the default, which moved a test's energy by under 0.2 meV. Where the carrier leaves its orbital on the defect, the difference of the two curves is extended as a straight line. Levels have Kumagai and Oba's correction (Phys. Rev. B 89, 195205), and count from that method's own band edges. The ions beyond the cell are added, as a second vibration that a point charge displaces, to the relaxation energies, Huang–Rhys factors, light, barriers and cross-sections. Cross-sections follow Alkauskas, Yan and Van de Walle (Phys. Rev. B 90, 075202), on each method's anharmonic curves. All take HSE06's electron–phonon coupling with the bands within 26 meV of the edge, uncorrected for the cell's charge, and a point charge's Sommerfeld factor at HSE06's harmonic mean mass. That analysis is by our own code. There is no spin–orbit coupling, dispersion term, vibrational entropy or narrowing of the gap by vibrations.", "lab_check": {"result": "This kind missed most of the marks that were set before it was compared with measurements. Only its levels passed. The figures are HSE06's, mostly for Si, Ge and GaN, and no gate oxide or silicon nitride was checked.", "levels": "Passed in HSE06 and DD-r²SCAN, and missed in the other two. 55 of 57 were found, and missed by 0.13 eV on average (10% of the gap), and by up to 0.67. DD-r²SCAN's missed by 0.13, HISS's by 0.18 and r²SCAN's by 0.28. Differences within a host missed by 0.14 eV, which is 90% of their mean size, though those over 0.2 eV had the right sign in 93% of pairs. The only three in oxides (Ga₂O₃ and ZnO) were all about 0.4 eV too shallow (34 to 71% of their depth). HSE06's gaps of GaN and AlN are 8% too narrow, and the other hybrids' 5 to 16% too wide. Oxides' gaps may be further off.", "relaxation_energies": "Missed. 20 were too large by 0.17 eV on average (53% of the measured mean), as an offset and not a factor, and the other hybrids' were larger still. In GaN about 0.07 eV of that comes from how the measured ones are defined. Changes within a host were good to 28%, and those over 0.1 eV had the right sign in 96% of pairs. Ten phonon energies were 37% too low, largely as they leave out the ions beyond the cell.", "light": "Missed. All 16 energies were too low, by 0.45 eV on average (17%; DD-r²SCAN's missed by 12% and HISS's by 11%) and by up to 1.3 in ZnO, though changes over 0.2 eV within a host all had the right sign. Ten widths in GaN were within 11% on average, but their order was unreliable.", "cross_sections": "Missed badly. 30 of 44 got a value. The 16 that release under three times their relaxation energy were off by a median factor of 10, and by up to 10⁵. The other 14 were off by a median factor of about 6,000, and by up to 10¹⁰ or more, nearly all too low, as were all 7 at attractive centres.", "barriers": "Missed. The cross-sections' own had a value for only 11, which missed by 0.02 eV on average, or as much as their size. Of the 16 classical barriers on the curves, 8 were under 0.1 eV, and the rest were 0.12 to 2.3 eV. So a high barrier or a small cross-section here doesn't show that the real capture is slow."}, "known_error": "A random sample, of 69 levels of 25 defects, was repeated in HSE06 in a cell about twice as large, at one k-point. In gaps over 2 eV the levels moved by 0.3% of the gap on average, the relaxation energies by 1.5% of their mean and the barriers by 5% of theirs. In narrower gaps those were 1.3%, 7% and 27%, the last mostly in a few cases. Cross-sections typically moved under twofold, but at worst by over 10⁵ (in Ge). By the later, fuller set of those repeats, about one in nine distances between the minima, and one in seven Huang–Rhys factors, moved by 10% or more. Searching 26 crossings in all coordinates changed their barriers by about 20% of their mean, and lowered 5 by over 0.1 eV. In a small cell, VASP's HSE06 repeated 172 sums of the two relaxation energies to 0.3% of their mean in the wider gaps, and to 0.5% in the narrower. In one more it ended in another electronic state, and was 55% higher. A barrier that rests on an extended curve is rough. Searching 61 defects again, with three times the random moves, found a lower state at 7 of their 183 stable charges (4%).", "definitions": "Q is the mass-weighted distance along the straight line from the higher charge's minimum (x = 0) to the lower's (x = 1). A charge's relaxation energy is its energy at the other's structure above its own minimum. Its phonon energy is from the cell's curvature along Q about that minimum, and its Huang–Rhys factor counts the phonons in its relaxation. A barrier on the curves is the least classical energy at which the two states meet, with the carrier at its band's edge. Tunnelling or a crossing off the line can make a real activation energy far lower, and a repulsive centre's field adds to it. Marcus's is (released − λ)²/4λ, for the mean relaxation energy λ, where the two are within twofold. A capture is inverted if it releases more than the final charge's relaxation energy. Light's energies are vertical ones, between the level and that band's edge. They're given where they lie in the gap and both charges keep the carrier on the defect, and don't show that it glows. A width is at half height, for a Gaussian. It takes one vibration along the line for all those in the cell, and so is narrower than they would give wherever soft and stiff ones both take part. A cross-section is for direct capture by many phonons alone, into one final structure, and is the coefficient over √(3kT/m), with the density-of-states mass. It leaves out capture through excited or hydrogen-like states, other vibrations, Auger capture and light, so a real one can be far larger. The carrier is taken to be in its band, though many oxides trap holes by themselves. A host's atom between the sites, with an empty site beside it, has sometimes just swung aside by about 1 Å, with its bonds whole. A small v is a vacancy.", "notes_with_values_in_HSE06_unless_they_name_another_method": ["Some of these results are doubtful; see the notes after them."], "band_gap_eV": {"HSE06": 7.82, "DD-r²SCAN": 10.58, "HISS": 8.97, "r²SCAN": 6.61}, "level_above_valence_band_eV": {"HSE06": 1.41, "DD-r²SCAN": 2.81, "HISS": 2.13, "r²SCAN": 0.23}, "distance_between_the_minima_u½Å": {"HSE06": 10.53, "DD-r²SCAN": 11.48, "HISS": 11.18, "r²SCAN": 10.57}, "longest_move_of_an_atom_Å": {"HSE06": 1.02, "DD-r²SCAN": 1.02, "HISS": 1.04, "r²SCAN": 1.0}, "part_of_each_relaxation_energy_from_ions_beyond_the_cell_eV": 0.33, "states": [{"charge": 1, "net_spin_μB": 0, "structure_in_HSE06": "One Na lies between the sites, with 6 O at 2.21 to 2.68 Å and 1 Si at 2.82 Å. One Mg lies between the sites, with 5 O at 1.85 to 2.38 Å. A 4-fold site of Si is empty, 3.35 Å from the Na and 1.13 Å from the Mg. Those two atoms are 3.56 Å apart. Of the host's other atoms, these have drawn together: O–O from 2.65 to 1.46 Å.", "relaxation_energy_eV": {"HSE06": 2.27, "DD-r²SCAN": 3.8, "HISS": 3.51, "r²SCAN": 1.01}, "phonon_energy_meV": {"HSE06": 31, "DD-r²SCAN": 37, "HISS": 38, "r²SCAN": 29}, "Huang_Rhys_factor": {"HSE06": 66.0, "DD-r²SCAN": 97.0, "HISS": 87.0, "r²SCAN": 26.0}}, {"charge": 0, "net_spin_μB": 1, "structure_in_HSE06": "One Na lies between the sites, with 6 O at 2.19 to 2.47 Å, 1 Mg at 2.74 Å and 1 Si at 2.82 Å. One Mg lies 0.46 Å from a 4-fold site of Si, with 4 O at 1.82 to 1.97 Å. Those two atoms are 2.74 Å apart.", "relaxation_energy_eV": {"HSE06": 5.25, "DD-r²SCAN": 5.92, "HISS": 5.76, "r²SCAN": 4.93}, "phonon_energy_meV": {"HSE06": 18, "DD-r²SCAN": 20, "HISS": 19, "r²SCAN": 17}, "Huang_Rhys_factor": {"HSE06": 270.0, "DD-r²SCAN": 280.0, "HISS": 290.0, "r²SCAN": 270.0}}], "electron_capture": {"reaction": "Mg_Si–Na_i(+1) + e⁻ → Mg_Si–Na_i(0)", "centre": "attractive", "energy_released_eV": {"HSE06": 6.41, "DD-r²SCAN": 7.77, "HISS": 6.85, "r²SCAN": 6.38}, "barrier_rests_on_an_extended_curve_in": "HSE06, DD-r²SCAN, HISS and r²SCAN", "barrier_on_the_curves_eV": {"HSE06": 0.1, "DD-r²SCAN": 0.22, "HISS": 0.08, "r²SCAN": 0.15}, "Marcus's_barrier_eV": {"DD-r²SCAN": 0.44, "HISS": 0.26}, "emitted_light_eV": {"HSE06": 1.16, "DD-r²SCAN": 1.85, "HISS": 1.09, "r²SCAN": 1.45}, "its_width_at_0_K_eV": {"HSE06": 0.9, "DD-r²SCAN": 1.01, "r²SCAN": 0.91}, "doubts_on_the_cross_section": "In HSE06 and r²SCAN the curves cross close to the minimum at which the coupling was taken, where a coupling that is linear in the move vanishes, so the cross-section may be off tenfold or more, mostly by being too small. An attractive centre often captures much faster through its hydrogen-like states.", "direct_multiphonon_cross_section_at_300_K_cm²": {"HSE06": 3.9e-16, "r²SCAN": 1.5e-16}, "in_HSE06": {"coupling_eV_per_u½Å": 0.024, "coupling_taken_at": "Mg_Si–Na_i(+1)", "Sommerfeld_factor_at_300_K": 25.0, "coefficient_at_300_K_cm³_per_s": 6.5e-09, "cross_section_cm²": {"150 K": 2.8e-16, "450 K": 5e-16}, "its_activation_energy_near_300_K_eV": 0.02}}, "hole_capture": {"reaction": "Mg_Si–Na_i(0) + h⁺ → Mg_Si–Na_i(+1)", "centre": "neutral", "energy_released_eV": {"HSE06": 1.41, "DD-r²SCAN": 2.81, "HISS": 2.13, "r²SCAN": 0.23}, "barrier_rests_on_an_extended_curve_in": "r²SCAN", "barrier_on_the_curves_eV": {"HSE06": 0.42, "DD-r²SCAN": 0.32, "HISS": 0.54, "r²SCAN": 0.54}, "Marcus's_barrier_eV": {"DD-r²SCAN": 0.22, "HISS": 0.34}, "absorbed_light_that_frees_the_carrier_eV": {"HSE06": 6.66, "DD-r²SCAN": 8.73, "HISS": 7.88, "r²SCAN": 5.16}, "no_cross_section": "No usable electron–phonon coupling was obtained."}, "agreement_between_methods": {"the_level_lies": {"in the gap's lower half": "HSE06, DD-r²SCAN, HISS and r²SCAN"}, "the_lower_barrier_on_the_curves_is": {"the electron's": "HSE06, DD-r²SCAN, HISS and r²SCAN"}, "the_electron's_capture_is": {"inverted": "HSE06, DD-r²SCAN, HISS and r²SCAN"}, "the_hole's_capture_is": {"not inverted": "HSE06, DD-r²SCAN, HISS and r²SCAN"}, "range_of_λ_among_the_hybrids_as_percent_of_its_mean": 25}, "atoms_in_HSE06": {"orbital_that_takes_the_carrier": "By Löwdin's projections at x = 0.44 and one k-point, which can make like atoms differ, it has 46% on O1 (mostly p) and 40% on O2 (mostly p), and 1% on the half of the atoms that is furthest from the defect.", "bonds_and_near_distances_that_change_most_Å_from_+1_to_0": ["O1–Na1 3.388 → 2.430", "O5–Mg1 2.191 → 3.147", "O2–Na1 3.356 → 2.466", "O1–O2 1.458 → 2.343", "O6–Na1 2.507 → 3.381", "O7–Na1 2.684 → 3.353"], "columns": "atom | place at x = 0, in Å from the defect's middle | move to x = 1, in Å | moments at x = 0 and 1, in μB | Bader charges likewise", "nearest_atoms": ["Mg1 | -0.46 0.00 -1.28 | -0.14 0.86 0.36 | 0.00 0.00 | 1.76 1.75", "Na1 | 0.71 -0.93 1.95 | 0.00 0.34 -0.96 | 0.00 0.00 | 0.89 0.88", "O1 | 0.39 1.82 0.00 | -0.13 -0.07 0.55 | 0.00 0.40 | -0.80 -1.32", "O2 | 1.30 0.97 -0.75 | 0.03 -0.46 -0.38 | 0.00 0.49 | -0.91 -1.24", "O3 | -1.32 1.34 -2.23 | -0.10 0.37 -0.09 | 0.00 0.00 | -1.65 -1.66", "O4 | -0.83 -0.84 0.32 | -0.40 0.21 -0.33 | 0.00 0.00 | -1.67 -1.66", "O5 | -0.83 -1.51 -2.82 | 0.02 -0.04 -0.11 | 0.00 0.00 | -1.69 -1.68", "O6 | 0.97 -2.79 3.61 | 0.18 0.04 -0.05 | 0.00 0.00 | -1.68 -1.68", "O7 | 1.25 0.78 3.94 | 0.00 -0.07 0.09 | 0.00 0.00 | -1.68 -1.68", "Si1 | 2.18 1.32 -2.20 | 0.06 -0.18 -0.13 | 0.00 0.02 | 3.32 3.33", "Si2 | 1.02 3.08 0.96 | -0.10 -0.01 0.20 | 0.00 0.02 | 3.33 3.34", "O8 | 2.02 -0.05 -3.08 | 0.23 0.08 -0.43 | 0.00 0.03 | -1.67 -1.66"]}, "curves_in_HSE06": {"columns": "x | Q in u½Å | the cell's energy in eV above its own minimum, of Mg_Si–Na_i(+1) | of Mg_Si–Na_i(0). Brackets mark a point that the curve leaves out, as one charge's electrons are changing their state there or before it, and a dash one that wasn't obtained.", "points": ["-0.37 | -3.92 | 2.636 | –", "-0.29 | -3.03 | 1.434 | –", "-0.20 | -2.12 | 0.632 | –", "-0.12 | -1.28 | 0.207 | (6.349)", "0.00 | 0.00 | 0.000 | 4.916", "0.11 | 1.17 | 0.128 | 3.590", "0.22 | 2.34 | 0.435 | 2.550", "0.33 | 3.51 | 0.825 | 1.772", "0.44 | 4.68 | 1.215 | 1.196", "0.56 | 5.85 | 1.521 | 0.765", "0.67 | 7.02 | 1.712 | 0.439", "0.78 | 8.19 | 1.815 | 0.202", "0.89 | 9.36 | 1.873 | 0.053", "1.00 | 10.53 | 1.937 | 0.000", "1.18 | 12.46 | 2.162 | 0.158", "1.35 | 14.25 | (2.601) | 0.615", "1.53 | 16.06 | (3.336) | 1.410", "1.70 | 17.94 | (4.472) | 2.607"]}, "repeats": {"HSE06_in_72_sites_at_one_k_point": {"note": "An atom ended 1.0 Å from its start.", "level_above_valence_band_eV": 1.03, "distance_u½Å": 14.38, "relaxation_energies_eV": [2.24, 5.66], "barriers_eV": {"electron": 0.11}}, "HSE06_in_288_sites_at_one_k_point": {"note": "An atom ended 0.8 Å from its start.", "level_above_valence_band_eV": 1.32, "distance_u½Å": 11.32, "relaxation_energies_eV": [2.31, 5.42], "barriers_eV": {"electron": 0.09, "hole": 0.64}, "cross_sections_at_300_K_cm²": {"electron": 5.1e-15}}}, "host_crystal": {"primitive_cell_Å": ["4.9192 0.0000 0.0000", "-2.4596 4.2602 0.0000", "0.0000 0.0000 5.4160"], "supercell_matrix": [[-2, 1, 0], [-2, -3, 0], [2, 1, 2]], "nearest_image_Å": 13, "means_over_directions_in_r²SCAN": {"optical_permittivity": 2.4, "static_permittivity": 4.5, "mean_longitudinal_optical_phonon_meV": 124}, "masses_of_one_band_and_valley_in_HSE06": {"electron": {"density_of_states": 0.49, "harmonic_mean": 0.49}, "hole": {"density_of_states": 4.2, "harmonic_mean": 3.0}}}, "notes_on_the_results": {"notes_with_values_in_HSE06_unless_they_name_another_method": ["This Mg_Si–Na_i(+1) lies 0.39 eV above the lowest that was found at that charge, and so is metastable. The level between the two charges' lowest states is at 1.80 eV from the valence band's edge.", "In Mg_Si–Na_i(+1), Mg has left its site.", "At the other charge's structure Mg_Si–Na_i(+1) has a lower electronic state than the one whose values are given: by 0.79 eV in HSE06 (net spin 2 μB), 2.33 eV in DD-r²SCAN (net spin 2 μB), 1.61 eV in HISS (net spin 2 μB) and 0.42 eV in r²SCAN (net spin 2 μB).", "In HSE06, DD-r²SCAN and HISS an atom moves by over 0.6 Å, so one straight vibration describes the change only roughly.", "In DD-r²SCAN and HISS an atom ended over 0.25 Å from its start, so the values are for another structure than HSE06's.", "In r²SCAN the relaxation energy of Mg_Si–Na_i(+1) is from a calculated point that the curves leave out, where the carrier has partly spread. The extended curve passes above it, at 1.13 eV, since the spreading lowers that point and the extension can overshoot, so the hole's barrier is rough.", "In r²SCAN a curve has a hump between the minima, so the straight line is a poor path, and its barriers, phonon energies and cross-sections may be far off.", "A level that involves a strongly relaxed state can depend on the cell. "]}, "run_times": ["HSE06 relaxation and search for lower electronic states in our DFT code, 4 runs (145 atoms): 22 to 41 s each on one H100.", "HSE06 in our DFT code: both charges' relaxations, the points of both curves, and the searches for lower electronic states, 3 runs (73 to 289 atoms): 126 to 603 s each on one H100.", "HSE06 relaxation of the perfect supercell, and band edges in the primitive cell, in our DFT code, 3 runs (72 to 288 atoms): 14 to 18 s each on one H200.", "HSE06 electron–phonon couplings with the band edges in our DFT code, 2 runs (145 to 289 atoms): 63 to 151 s each on one H100.", "DD-r²SCAN in our DFT code: both charges' relaxations, the points of both curves, and the searches for lower electronic states (145 atoms): 290 s on one H100.", "DD-r²SCAN relaxation of the perfect supercell, and band edges in the primitive cell, in our DFT code (144 atoms): 14 s on one H200.", "HISS in our DFT code: both charges' relaxations, the points of both curves, and the searches for lower electronic states (145 atoms): 366 s on one H100.", "HISS relaxation of the perfect supercell, and band edges in the primitive cell, in our DFT code (144 atoms): 24 s on one H200.", "r²SCAN in our DFT code: both charges' relaxations, the points of both curves, and the searches for lower electronic states (145 atoms): 745 s on 32 vCPUs (Intel Xeon 6975P-C).", "r²SCAN relaxation of the perfect supercell, and band edges in the primitive cell, in our DFT code (144 atoms): 10 s on 32 vCPUs (AMD EPYC).", "two points in the RPA on HSE06's orbitals in our DFT code, in the small cell, 2 runs (73 atoms): 127 to 209 s each on one H100."]}